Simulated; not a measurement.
{"formula": "Rb2Ca2O3", "space_group": "P2_1/c", "property": "relaxed structure and formation energy", "method": {"name": "r²SCAN", "program": "dft", "known_error": "On oxides and halides in our tests, it missed measured formation enthalpies by 0.07 eV per atom and volumes by 1% on average. Its competing phases and elements may have used any of our builds. Put on one zero, their energies agreed within 0.13 meV per atom in nine of ten, but about one magnetic run in fifty ended in another state."}, "notes": ["A learned potential took the relaxation's first steps, and DFT finished it. No distortion of lower symmetry was looked for, except any that an order of spins or orbitals brings, so the crystal may be unstable against one.", "The hull is built from a list of measured and predicted phases of these elements, in the same method. Most of those were relaxed by a learned potential and then loosely by DFT, which in a few left the potential's cell as it was.", "A label such as O1 counts that element's sites, in the structure's order.", "The formation energy is relative to bcc Rb, fcc Ca and O₂ molecules.", "Our list of phases has no other structure of this formula, so none was compared.", "The gap in r²SCAN is typically 20 to 30% too narrow, by our tests."], "structure": {"cell": {"a": 6.64, "b": 7.002, "c": 6.899, "beta": 115.44}, "sites": [["Rb", "4e", 0.1806, 0.1448, 0.4272], ["Ca", "4e", 0.3342, 0.616, 0.5712], ["O", "2a", 0, 0, 0], ["O", "4e", 0.4095, 0.6203, 0.2778]], "relaxed_in": "r²SCAN", "before_relaxation": {"source": "a calculated one, made by putting other elements into a structure from the Materials Project or the Crystallography Open Database and relaxing it with the learned potential PET-OMat", "space_group": "P2_1/c", "cell": {"a": 6.702, "b": 7.042, "c": 7.077, "beta": 116.18}, "sites": [["Rb", "4e", 0.1729, 0.1459, 0.4224], ["Ca", "4e", 0.337, 0.6157, 0.574], ["O", "2a", 0, 0, 0], ["O", "4e", 0.4051, 0.621, 0.2802]]}}, "values": {"formation_energy_eV_per_atom": -2.229, "energy_above_hull_meV_per_atom": 65, "cohesive_energy_eV_per_atom": 4.26, "band_gap_eV": 3.05, "gap_is_direct": false, "least_direct_gap_eV": 3.08, "density_g_per_cm3": 3.43, "volume_Å3_per_atom": 20.69, "magnetic_order": "none", "dimensions_of_bonding": 3, "is_polar": false, "nearest_neighbours_Å": {"Ca–O": 2.21, "Rb–O": 2.85}, "neighbours": {"Rb": "6 O (4 at 2.85 to 3.08 and 2 at 3.55 to 3.57 Å) and 5 Ca at 3.47 to 3.67 Å [1 more O at 3.98 Å]", "Ca": "4 O (1 at 2.21, 1 at 2.25 and 2 at 2.28 Å) [CaO₄ tetrahedron, angles 91 to 118°]", "O1": "2 Ca at 2.21 Å (180° apart) and 4 Rb (2 at 2.85 and 2 at 2.90 Å)", "O2": "3 Ca (1 at 2.25 and 2 at 2.28 Å) and 4 Rb (2 at 2.91 to 3.08 and 2 at 3.55 to 3.57 Å)"}, "shortest_distances_of_other_pairs_Å": {"Ca–Ca": 3.21, "Rb–Rb": 3.6}, "lowest_mixture_of_other_formulas": [{"formula": "Rb6CaO4", "space_group": "P6_3mc", "share_of_atoms": 0.524, "formation_energy_eV_per_atom": -1.454, "structure_is_by_analogy": true}, {"formula": "CaO", "space_group": "Fm-3m", "share_of_atoms": 0.476, "formation_energy_eV_per_atom": -3.219, "structure_is_from": "the Materials Project"}], "energy_above_that_mixture_meV_per_atom": 65}, "notes_on_the_results": {"notes": ["Through its 4 O, Ca shares an edge with 1 Ca, and corners with 5 Ca (Ca–O–Ca 120 to 180°). That count leaves out Rb.", "No moments survive from a start with parallel spins.", "The band gap is indirect, from the zone-boundary point k = (0.5, 0.5, −0.5) to Γ. The least direct gap lies at Γ. Here k is in the reciprocal axes of the conventional cell."]}, "run_times": {"relaxation_and_ground_state": ["The learned potential PET-MAD, first guess at the structure, which DFT may not use (14 atoms): 11 s on 4 vCPUs (AMD EPYC).", "r²SCAN single point, 2 runs (14 atoms): 11 s (32 k-points, spin-polarised) and 12 s (128 k-points) on 4 vCPUs.", "r²SCAN relaxation (14 atoms, 32 k-points, 4 steps): 10 s on 4 vCPUs (Intel Xeon 6975P-C).", "r²SCAN single point with band energies, 2 runs (14 atoms, 32 k-points): 20 s (bands at 26 k-points) and 29 s (bands at 89 k-points) on 4 vCPUs (Intel Xeon).", "Together these used 6.2 vCPU-minutes."]}}